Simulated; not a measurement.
{"formula": "RbTcBr5", "space_group": "C2/c", "property": "relaxed structure and formation energy", "method": {"name": "r²SCAN+rVV10", "program": "dft", "known_error": "On layered crystals in our tests, it missed measured formation enthalpies by 0.08 eV per atom and volumes by 1.9% on average. Its competing phases and elements may have used any of our builds. Put on one zero, their energies agreed within 0.13 meV per atom in nine of ten, but about one magnetic run in fifty ended in another state."}, "notes": ["The hull is built from a list of measured and predicted phases of these elements, in the same method. Most of those were relaxed by a learned potential and then loosely by DFT, which in a few left the potential's cell as it was.", "In our tests the cohesive energies of 22 transition metals missed by 0.4 eV per atom on average, and a compound carries its elements' errors in proportion.", "The density takes Tc's mass number as 98.", "A label such as Br1 counts that element's sites, in the structure's order.", "The formation energy is relative to bcc Rb, hcp Tc and solid Br₂.", "Our list of phases has no other structure of this formula, so none was compared.", "Technetium has no stable isotope, so this crystal is radioactive.", "Its gap is called direct or indirect in the zone of the magnetic cell, which is twice as large as the crystal's primitive cell and folds its bands.", "Without a U, the gap in r²SCAN+rVV10 of a compound with moments on an open d shell can be several times too narrow.", "r²SCAN+rVV10 can choose the wrong magnetic order, or give one to a crystal that really has none."], "structure": {"cell": {"a": 13.506, "b": 7.768, "c": 9.916, "beta": 111.72}, "sites": [["Rb", "4e", 0, 0.4857, 0.25], ["Tc", "4a", 0, 0, 0], ["Br", "4e", 0, 0.9113, 0.25], ["Br", "8f", 0.1338, 0.2325, 0.536], ["Br", "8f", 0.1463, 0.2138, 0.1073]], "relaxed_in": "r²SCAN+rVV10", "before_relaxation": {"source": "a calculated one from the Alexandria database", "space_group": "C2/c", "cell": {"a": 14.551, "b": 8.144, "c": 9.91, "beta": 110.99}, "sites": [["Rb", "4e", 0, 0.4789, 0.25], ["Tc", "4a", 0, 0, 0], ["Br", "4e", 0, 0.8996, 0.25], ["Br", "8f", 0.1296, 0.2136, 0.5273], ["Br", "8f", 0.1321, 0.2095, 0.1108]]}}, "values": {"formation_energy_eV_per_atom": -0.923, "energy_above_hull_meV_per_atom": 123, "cohesive_energy_eV_per_atom": 3.05, "band_gap_eV": 0.85, "gap_is_direct": true, "least_direct_gap_eV": 0.85, "density_g_per_cm3": 4.01, "volume_Å3_per_atom": 34.52, "magnetic_order": "antiferromagnetic", "kind_of_order_is_decided_in_this_method": true, "net_moment_μB_per_formula_unit": 0.0, "dimensions_of_bonding": 2, "is_polar": false, "nearest_neighbours_Å": {"Tc–Br": 2.49, "Rb–Br": 3.31}, "neighbours": {"Rb": "9 Br at 3.31 to 4.09 Å [1 more Br at 4.46 Å]", "Tc": "6 Br (2 at 2.49, 2 at 2.50 and 2 at 2.57 Å) [TcBr₆ octahedron, angles 86 to 94°]", "Br1": "2 Tc at 2.57 Å (149° apart) and 1 Rb at 3.31 Å", "Br2": "1 Tc at 2.49 Å and 2 Rb at 3.37 and 3.92 Å", "Br3": "1 Tc at 2.50 Å and 2 Rb at 3.53 and 4.09 Å"}, "lowest_mixture_of_other_formulas": [{"formula": "Rb2TcBr6", "space_group": "Fm-3m", "share_of_atoms": 0.643, "formation_energy_eV_per_atom": -1.314, "structure_is_by_analogy": true}, {"formula": "TcBr4", "space_group": "Pbca", "share_of_atoms": 0.357, "formation_energy_eV_per_atom": -0.566, "structure_is_from": "the Materials Project"}], "energy_above_that_mixture_meV_per_atom": 123}, "notes_on_the_results": {"notes": ["DFT reaches this structure both by itself and after a learned potential has taken the relaxation's first steps. No distortion of lower symmetry was looked for, except any that an order of spins or orbitals brings, so the crystal may be unstable against one.", "Through its 6 Br, Tc shares corners with 2 Tc (Tc–Br–Tc 149°). That count leaves out Rb.", "The strongest bonds, judged by their lengths, form layers, and the shortest contact between those is Br–Br at 3.48 Å."]}, "run_times": {"relaxation_and_ground_state": ["The learned potential PET-MAD, first guess at the structure, which DFT may not use (14 atoms): 13 s on 4 vCPUs (AMD EPYC).", "r²SCAN+rVV10 single point, 20 runs (spin-polarised): from 4 s (14 atoms, 24 k-points) to 13 s (28 atoms, 30 k-points, light settings) on 16 vCPUs (AMD EPYC), summing to 2.5 min.", "r²SCAN+rVV10 single point, 2 runs (14 atoms): 8 s (45 k-points, light settings) and 11 s (18 k-points, spin-polarised) on 4 vCPUs (AMD EPYC).", "r²SCAN+rVV10 relaxation, 6 runs (spin-polarised): from 5 s (14 atoms, 3×3×3 k-mesh, 2 steps) to 19 s (28 atoms, 50 k-points, 4 steps) on 16 vCPUs (AMD EPYC), summing to 59 s.", "r²SCAN+rVV10 single point with band energies, 2 runs (28 atoms, 50 k-points, spin-polarised): 24 s (bands at 31 k-points) and 41 s (bands at 64 k-points) on 16 vCPUs (AMD EPYC).", "Together these used 76 vCPU-minutes."]}}